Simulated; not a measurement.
{"material": "amorphous Zn₅₇In₁₈Ga₁₇Sn₈ oxide", "family": "amorphous oxide semiconductors", "design": {"base": "Zn", "second": "Sn", "second_percent": 8, "third": "Ga", "third_percent": 17, "fourth": "In", "fourth_percent": 18}, "nominal_atomic_percent": {"Ga": 7.54, "In": 7.98, "O": 55.65, "Sn": 3.55, "Zn": 25.28}, "method": "One cell of this glass, which learned potentials quenched from the melt and DFT then relaxed. One cell's values scatter about the glass's. Springs kept the hot anions from pairing. So fast a quench leaves more disorder than a real glass has, and the composition may really crystallise or unmix. VASP then calculated the cells in r²SCAN+rVV10 at one k-point, without spin. A cell counts as relaxed if no force is over 0.15 eV/Å. A learned potential proposes how the ions follow a strain or a field, and directions in which it slides are pinned. That can leave one cell's modulus a fifth too high. The moduli are Voigt's averages, an upper bound. Neighbours are counted within 1.32 times the cation's usual distance to its three nearest anions, and their means are over the cations. The mean bond length averages each kind of bond's median. The formation energy is from the elements' crystals and molecules, whose runs had their own cutoff and k-meshes, with no correction. The electrons' responses are plain r²SCAN's. ε∞ is from our DFT code, by perturbation theory on a 3×3×3 mesh, with the cells as VASP had relaxed them. The ions' part of κ is VASP's, with Born charges from a finite field at one k-point. The spectrum is VASP's, of independent electrons on a 3×3×3 mesh, with the empty bands raised by HSE06's shift. Tauc's line is fitted where α is 30,000 to 200,000 per cm, and no gap is given where it ends well below the cells' lowest transitions. The index is at 633 nm, from our DFT code's ε∞, with that spectrum's dispersion.", "check_against_measurements": {"summary": "Against measurements on dense films and bulk glasses of oxides and oxynitrides, this method's mean error, and its root-mean-square error in a change, were: density 1% low and 5% (45 cases); Young's modulus 18% low and 21% (29 cases); index 1% high and 3% (34 cases); dielectric constant κ 3% low and 37% (76 cases); Tauc gap 13% low and 23% (31 cases, and 1 with no value). Over amorphous materials of all sorts, they were 1% high and 2% for 50 bond lengths, and 1% high and 13% for 53 coordination numbers. No formation energy or thermal conductivity was compared. Those cases had ε∞ from VASP's finite field at one k-point, so the index and κ with our DFT code's ε∞ haven't been compared with measurements.", "properties": {"density": {"bar": "met", "least_change_taken_as_resolved": "12%"}, "Young's modulus": {"bar": "missed, with an error in a change of 21% (23% among films), against a bar of 11% and 64% for predicting no change", "least_change_taken_as_resolved": "26%"}, "refractive index": {"bar": "missed, with an error in a change of 4.1% among films, against a bar of 3.5% and 19% for predicting no change", "least_change_taken_as_resolved": "7%"}, "dielectric constant κ": {"bar": "missed, with an error in a change of 37% (45% among films), against a bar of 15% and 90% for predicting no change", "least_change_taken_as_resolved": "57%"}, "mean bond length": {"bar": "missed, with an error in a change of 2.7% among films, against a bar of 2% and 22% for predicting no change", "least_change_taken_as_resolved": "4%"}, "mean coordination number": {"bar": "missed, with an error in a change of 13% (15% among films), against a bar of 10% and 69% for predicting no change", "least_change_taken_as_resolved": "17%"}}}, "atoms_in_the_cell": {"Ga": 8, "In": 8, "O": 55, "Sn": 3, "Zn": 25}, "density_g_per_cm3": 5.913, "youngs_modulus_gpa": 111.671, "mean_coordination": 4.659, "mean_bond_length_angstrom": 2.017, "formation_energy_ev_per_atom": -1.7, "static_dielectric_constant": 14.279, "refractive_index": 2.11, "bulk_modulus_gpa": 118.529, "shear_modulus_gpa": 41.576, "electronic_dielectric_constant": 4.212, "hse06_gap_between_levels_at_gamma_ev": 2.477, "failures": [], "structure_from_the_learned_potential": {"cubic_cell_side_angstrom": 10.702, "positions_angstrom": {"Ga": [[9.577, 9.923, 5.948], [4.679, 5.081, 4.617], [6.299, 7.636, 8.093], [8.385, 2.312, 6.469], [0.036, 9.957, 2.663], [0.351, 3.229, 7.616], [0.357, 2.827, 10.397], [3.6, 7.5, 6.3]], "In": [[8.28, 8.413, 0.258], [1.621, 4.498, 2.517], [0.883, 5.96, 10.133], [8.64, 5.422, 8.139], [4.428, 10.028, 3.827], [5.277, 2.37, 2.227], [4.969, 10.681, 10.562], [9.648, 7.055, 3.622]], "O": [[9.518, 6.246, 9.905], [4.107, 5.368, 9.615], [7.783, 6.25, 4.218], [5.711, 2.216, 0.048], [6.356, 9.112, 3.924], [0.959, 3.392, 5.925], [3.703, 3.726, 1.59], [10.682, 10.671, 4.676], [1.017, 4.135, 9.1], [8.91, 8.466, 5.138], [5.065, 6.786, 5.302], [0.349, 9.636, 7.145], [7.892, 4.124, 1.68], [3.216, 5.542, 3.586], [1.366, 9.998, 1.058], [6.688, 9.045, 6.917], [7.084, 4.315, 9.302], [0.216, 4.32, 0.955], [9.05, 9.83, 1.851], [3.874, 2.861, 8.57], [4.459, 7.908, 7.953], [5.864, 0.363, 8.675], [2.475, 1.086, 6.375], [6.452, 9.536, 0.964], [0.572, 8.246, 3.004], [4.144, 3.809, 5.849], [1.597, 7.728, 9.193], [6.645, 2.491, 6.879], [7.329, 1.454, 2.373], [1.962, 2.125, 0.281], [2.327, 10.535, 3.652], [8.818, 0.543, 6.988], [5.666, 6.263, 1.362], [3.834, 8.64, 0.139], [3.865, 9.474, 5.874], [8.66, 6.959, 1.741], [8.909, 9.702, 9.425], [8.96, 2.55, 4.755], [3.746, 8.227, 2.92], [3.292, 10.573, 9.057], [6.807, 7.392, 9.785], [9.246, 3.46, 7.595], [9.319, 2.141, 10.486], [4.858, 1.366, 4.089], [0.622, 1.655, 8.634], [2.106, 6.352, 1.136], [10.355, 6.143, 7.067], [0.027, 1.155, 2.367], [1.82, 8.038, 5.613], [4.062, 0.605, 1.679], [7.189, 6.441, 7.021], [5.944, 4.004, 3.693], [0.52, 5.684, 3.945], [1.849, 2.609, 3.449], [2.656, 5.949, 6.811]], "Sn": [[2.105, 1.084, 1.981], [6.975, 7.721, 5.316], [1.825, 10.101, 5.588]], "Zn": [[7.534, 10.321, 8.221], [6.984, 5.662, 2.596], [10.224, 0.127, 8.68], [5.214, 8.147, 1.53], [2.701, 2.634, 5.245], [2.062, 9.484, 9.979], [5.849, 2.499, 8.659], [9.026, 1.054, 1.301], [2.123, 7.198, 3.844], [3.612, 4.599, 7.746], [7.27, 10.222, 2.677], [4.597, 10.027, 7.581], [3.663, 3.34, 10.426], [0.957, 5.373, 5.847], [7.574, 3.046, 0.015], [9.181, 5.283, 0.867], [5.513, 2.43, 5.439], [0.655, 7.687, 7.449], [3.908, 5.671, 1.64], [3.562, 7.203, 9.549], [2.331, 8.331, 1.575], [7.881, 3.116, 3.337], [2.57, 1.458, 8.293], [0.043, 2.033, 4.246], [5.995, 5.611, 10.204]]}}, "structure_relaxed_by_dft": {"cubic_cell_side_angstrom": 10.688, "positions_angstrom": {"Ga": [[9.559, 9.911, 5.949], [4.67, 5.071, 4.606], [6.288, 7.627, 8.076], [8.386, 2.327, 6.473], [0.031, 9.95, 2.671], [0.368, 3.232, 7.607], [0.361, 2.807, 10.376], [3.59, 7.489, 6.293]], "In": [[8.272, 8.405, 0.26], [1.613, 4.486, 2.512], [0.892, 5.952, 10.111], [8.626, 5.43, 8.136], [4.414, 10.018, 3.816], [5.271, 2.359, 2.218], [4.956, 10.659, 10.539], [9.64, 7.038, 3.623]], "O": [[9.516, 6.242, 9.898], [4.089, 5.358, 9.611], [7.774, 6.217, 4.216], [5.71, 2.201, 0.054], [6.334, 9.079, 3.903], [0.963, 3.376, 5.905], [3.708, 3.724, 1.592], [10.66, 10.658, 4.664], [1.056, 4.134, 9.089], [8.894, 8.453, 5.123], [5.055, 6.78, 5.285], [0.351, 9.631, 7.143], [7.877, 4.112, 1.675], [3.202, 5.531, 3.575], [1.357, 9.993, 1.058], [6.672, 9.041, 6.891], [7.078, 4.306, 9.287], [0.214, 4.295, 0.953], [9.033, 9.814, 1.85], [3.871, 2.856, 8.558], [4.448, 7.899, 7.945], [5.859, 0.365, 8.66], [2.461, 1.084, 6.366], [6.445, 9.527, 0.952], [0.579, 8.227, 3.001], [4.145, 3.805, 5.853], [1.593, 7.724, 9.184], [6.64, 2.506, 6.87], [7.317, 1.451, 2.394], [1.976, 2.119, 0.28], [2.317, 10.521, 3.65], [8.808, 0.553, 6.991], [5.657, 6.261, 1.357], [3.829, 8.635, 0.149], [3.856, 9.46, 5.858], [8.644, 6.953, 1.744], [8.91, 9.656, 9.396], [8.962, 2.571, 4.754], [3.727, 8.214, 2.923], [3.293, 10.549, 9.036], [6.819, 7.373, 9.764], [9.246, 3.469, 7.614], [9.301, 2.114, 10.455], [4.827, 1.368, 4.088], [0.628, 1.655, 8.633], [2.09, 6.34, 1.135], [10.328, 6.138, 7.057], [0.026, 1.176, 2.366], [1.8, 8.028, 5.611], [4.058, 0.589, 1.679], [7.174, 6.424, 7.001], [5.937, 3.976, 3.693], [0.502, 5.653, 3.935], [1.87, 2.607, 3.444], [2.636, 5.94, 6.805]], "Sn": [[2.104, 1.086, 1.984], [6.966, 7.7, 5.302], [1.813, 10.088, 5.584]], "Zn": [[7.525, 10.301, 8.215], [6.998, 5.683, 2.565], [10.191, 0.147, 8.674], [5.207, 8.144, 1.551], [2.725, 2.62, 5.232], [2.048, 9.48, 9.962], [5.838, 2.505, 8.642], [9.011, 1.074, 1.325], [2.121, 7.183, 3.848], [3.594, 4.59, 7.738], [7.261, 10.203, 2.679], [4.609, 10.028, 7.546], [3.642, 3.345, 10.409], [0.942, 5.363, 5.835], [7.564, 3.03, 0.011], [9.175, 5.271, 0.871], [5.54, 2.45, 5.404], [0.655, 7.679, 7.433], [3.898, 5.67, 1.626], [3.563, 7.204, 9.546], [2.312, 8.317, 1.571], [7.861, 3.132, 3.351], [2.576, 1.452, 8.283], [0.059, 2.05, 4.258], [5.989, 5.598, 10.192]]}}, "run_times": ["r²SCAN response to a field in our DFT code, 4 runs (97 to 104 atoms): 25 to 44 s each on one H100."]}